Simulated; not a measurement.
{"formula": "Ba2Au3", "space_group": "R-3m", "property": "relaxed structure and formation energy", "method": {"name": "r²SCAN", "program": "our DFT code", "known_error": "On alloys and other crystals with few anions or none in our tests, it missed measured formation enthalpies by 0.05 eV per atom and volumes by 1.5% on average. Its competing phases and elements may have used any of our builds. Put on one zero, their energies agreed within 0.13 meV per atom in nine of ten, but about one magnetic run in fifty ended in another state."}, "notes": ["A learned potential took the relaxation's first steps, and DFT finished it. No distortion of lower symmetry was looked for, except any that an order of spins or orbitals brings, so the crystal may be unstable against one.", "The values with spin–orbit coupling rest on a further run, with no atom moved. All the others leave it out. In our tests on six compounds, our DFT code and VASP differed by 0.01 eV per atom on average in the coupling's effect on the formation energy.", "The hull is built from a list of measured and predicted phases of these elements, in the same method. Most of those were relaxed by a learned potential and then loosely by DFT, which in a few left the potential's cell as it was.", "In our tests the cohesive energies of 22 transition metals missed by 0.4 eV per atom on average, and a compound carries its elements' errors in proportion.", "The states at the Fermi level are averaged over about 0.1 eV.", "A label such as Au1 counts that element's sites, in the structure's order.", "The formation energy is relative to bcc Ba and fcc Au."], "structure": {"cell": {"a": 4.81, "c": 24.025}, "sites": [["Ba", "6c", 0, 0, 0.4138], ["Au", "3a", 0, 0, 0], ["Au", "6c", 0, 0, 0.168]], "relaxed_in": "r²SCAN", "before_relaxation": {"source": "a calculated one from the Alexandria database", "space_group": "R-3m", "cell": {"a": 4.868, "c": 24.223}, "sites": [["Ba", "6c", 0, 0, 0.4135], ["Au", "3a", 0, 0, 0], ["Au", "6c", 0, 0, 0.1665]]}}, "values": {"formation_energy_eV_per_atom": -0.79, "energy_above_hull_meV_per_atom": 16, "cohesive_energy_eV_per_atom": 3.66, "band_gap_eV": 0.0, "states_at_fermi_level_per_eV_per_atom": 0.54, "unenhanced_sommerfeld_coefficient_mJ_per_K2_per_mol_of_atoms": 1.26, "density_g_per_cm3": 8.96, "volume_Å3_per_atom": 32.09, "magnetic_order": "none", "formation_energy_with_spin_orbit_eV_per_atom": -0.77, "band_gap_with_spin_orbit_eV": 0.0, "states_at_fermi_level_with_spin_orbit_per_eV_per_atom": 0.55, "dimensions_of_bonding": 3, "is_polar": false, "nearest_neighbours_Å": {"Au–Au": 2.78, "Ba–Au": 3.38}, "neighbours": {"Ba": "9 Au (3 at 3.38, 3 at 3.45 and 3 at 3.48 Å)", "Au1": "6 Ba at 3.38 Å [octahedron]", "Au2": "3 Au at 2.78 Å and 6 Ba (3 at 3.45 and 3 at 3.48 Å)"}, "lowest_mixture_of_other_formulas": [{"formula": "Ba3Au5", "space_group": "Cmcm", "share_of_atoms": 0.8, "formation_energy_eV_per_atom": -0.81, "structure_is_by_analogy": true}, {"formula": "BaAu", "space_group": "Pnma", "share_of_atoms": 0.2, "formation_energy_eV_per_atom": -0.789, "structure_is_from": "the Materials Project"}], "energy_above_that_mixture_meV_per_atom": 16}, "notes_on_the_results": {"notes": ["Another structure of this formula, one from Alexandria in space group Cmcm, lies 10 meV per atom below the crystal. That structure has a formation energy of −0.800 eV per atom and 31.0 Å³ per atom, and is listed with 10 atoms in its primitive cell. On its own mesh of k-points, that structure's gap is zero in r²SCAN.", "No lower state came from starting with parallel spins."]}, "run_times": {"relaxation_and_ground_state": ["The learned potential PET-MAD, first guess at the structure, which DFT may not use (5 atoms): 10 s on 4 vCPUs (AMD EPYC).", "Our DFT code, r²SCAN single point, 5 runs (5 atoms): from 6 s (242 k-points, light settings) to 15 s (500 k-points) on 4 vCPUs (Intel Xeon), summing to 53 s.", "Our DFT code, r²SCAN relaxation (5 atoms, 256 k-points, 5 steps): 16 s on 4 vCPUs (Intel Xeon).", "Our DFT code, r²SCAN relaxation (5 atoms, 500 k-points, 4 steps): 14 s on 16 vCPUs (Intel Xeon).", "Our DFT code, r²SCAN single point with band energies (5 atoms, 256 k-points, bands at 154 k-points): 19 s on 4 vCPUs (Intel Xeon).", "Our DFT code, r²SCAN single point with density of states (5 atoms, 108 k-points, 864-point k-mesh for the density of states): 15 s on 4 vCPUs (Intel Xeon).", "Our DFT code, r²SCAN+SOC single point with density of states (5 atoms, 108 k-points, 864-point k-mesh for the density of states): 16 s on 16 vCPUs (Intel Xeon).", "Together these used 16 vCPU-minutes."]}}